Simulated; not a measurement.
{"formula": "AgInSe2", "space_group": "I-42d", "property": "relaxed structure and ground state", "method": {"name": "BLYP", "program": "dft", "in_general": "The crystal is relaxed with density functional theory in a plane-wave PAW code, using BLYP, a GGA functional, with spin. DFT starts from a learned potential's guess (PET-MAD or PET-OMat) where that lies near the starting structure, and from the starting structure too where the guess goes far. A few collinear magnetic orders are tried wherever a moment survives, and the relaxation keeps the starting symmetry unless such an order lowers it. All this is at 0 K, for perfectly ordered crystals, without zero-point energy, spin–orbit coupling, a Hubbard U or long-range dispersion forces."}, "values": {"volume_Å3_per_atom": 30.94, "density_g_per_cm3": 5.11, "formation_energy_eV_per_atom": -0.48, "band_gap_eV": 0.0, "magnetic_order": "none"}, "structure": {"cell": {"a": 6.337, "c": 12.327}, "sites": [["Ag", "4a", 0, 0, 0], ["In", "4b", 0, 0, 0.5], ["Se", "8d", 0.257, 0.25, 0.125]], "relaxed_in": "BLYP", "starting_structure": "a measured one from the Crystallography Open Database", "before_relaxation": {"space_group": "I-42d", "cell": {"a": 6.104, "c": 11.712}, "sites": [["Ag", "4a", 0, 0, 0], ["In", "4b", 0, 0, 0.5], ["Se", "8d", 0.2585, 0.25, 0.125]]}}, "measured": ["Measured at an unlisted temperature: a = 6.104 Å and c = 11.712 Å (Japanese Journal of Applied Physics 19, 85, 1980; COD 1509409). The relaxed volume is 13.4% larger. In the measured cell, the relaxed fractional coordinates put every atom within 0.01 Å of its measured place."], "notes_on_the_results": {"notes": ["Relaxed AgInSe₂: space group I-42d, 8 atoms in the primitive cell, 30.94 Å³ per atom, 5.11 g/cm³", "Neighbours: Ag has 4 Se at 2.75 Å [AgSe₄ tetrahedron]. In has 4 Se at 2.69 Å [InSe₄ tetrahedron]. Se has 2 In at 2.69 Å and 2 Ag at 2.75 Å.", "Formation energy: −0.480 eV per atom, from fcc Ag (space group Fm-3m), tetragonal In (space group I4/mmm) and trigonal Se (space group P3_121).", "Magnetism: no moments. No lower state came from starting with parallel spins.", "Band gap (BLYP): none, or under 0.05 eV, as the valence and conduction bands touch or nearly do. They are at most 0.01 eV apart, and the search goes no further. The density of states at the Fermi level, averaged over about 0.1 eV, is under 0.02 per eV per atom."]}, "run_times": {"this_calculation": ["BLYP single point, 6 runs (8 atoms): from 8 s (147 k-points, light settings) to 31 s (147 k-points, spin-polarised, light settings) on 4 vCPUs (Intel Xeon), summing to 1.9 min.", "BLYP relaxation (8 atoms, 200 k-points, 5 steps): 79 s on 4 vCPUs (Intel Xeon).", "BLYP single point with band energies, 4 runs (8 atoms, 200 k-points): from 17 s (bands at 11 k-points) to 47 s (bands at 101 k-points) on 4 vCPUs (Intel Xeon), summing to 1.9 min.", "BLYP single point with band energies (8 atoms, 200 k-points, bands at 303 k-points): 20 s on 16 vCPUs (AMD EPYC).", "Together these used 26 vCPU-minutes."]}}